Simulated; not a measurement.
{"formula": "CaTiO3", "space_group": "Pm-3m", "property": "Seebeck coefficient against doping and temperature", "of": {"carriers": "electrons"}, "method": {"name": "Boltzmann equation at a constant relaxation time, on HSE06's bands with spin–orbit coupling, as our own script fitted them to its levels and r²SCAN's", "program": "The DFT code and BoltzTraP2 26.3.1"}, "notes": ["BoltzTraP2 interpolated the bands from 165 k-points that symmetry leaves distinct, and misses further points near the edges by about 1 meV.", "Each mass is that of one parabolic band with as many electrons and the same conductivity or Seebeck coefficient.", "While one sign of carrier conducts, the coefficient depends on how the relaxation time changes with energy, and not on its length. The second set of values has scattering in proportion to the density of states, which in doped crystals missed measurements by more, nearly always falling short, and sometimes had the wrong sign.", "Doping only moves the Fermi level in the static crystal's bands, which is crude at 10²¹ per cm³. Phonon drag and polarons are left out, and whether the crystal can be so doped or so heated isn't calculated.", "The remaining notes are on the crystal's structure and ground state.", "The gap in r²SCAN is typically 20 to 30% too narrow, by our tests."], "caution": "Some of these results are doubtful; see the notes after them.", "structure": {"cell": {"a": 3.852}, "sites": [["Ca", "1a", 0, 0, 0], ["Ti", "1b", 0.5, 0.5, 0.5], ["O", "3c", 0, 0.5, 0.5]], "relaxed_in": "r²SCAN", "starting_structure": "a calculated one from the Materials Project"}, "values": {"net_doping_per_cm3": [1e+18, 1e+19, 1e+20, 1e+21], "seebeck_coefficient_microvolt_per_K": {"300 K": [-582, -385, -199, -69], "600 K": [-683, -485, -291, -123], "900 K": [-739, -541, -344, -162]}, "seebeck_coefficient_with_scattering_by_density_of_states_microvolt_per_K": {"300 K": [-512, -317, -144, -34], "600 K": [-617, -420, -229, -81], "900 K": [-679, -481, -286, -120]}, "conductivity_over_relaxation_time_1e18_per_ohm_m_s": {"300 K": [0.043, 0.43, 4.3, 42], "600 K": [0.042, 0.42, 4.2, 40], "900 K": [0.041, 0.41, 4.1, 39]}, "fermi_level_above_the_conduction_band_bottom_eV": {"300 K": [-0.1, -0.04, 0.03, 0.17], "600 K": [-0.27, -0.15, -0.02, 0.16], "900 K": [-0.46, -0.28, -0.1, 0.13]}, "conductivity_mass_in_electron_masses": {"300 K": [0.65, 0.65, 0.65, 0.68], "600 K": [0.67, 0.67, 0.67, 0.7], "900 K": [0.69, 0.69, 0.69, 0.72]}, "seebeck_mass_in_electron_masses": {"300 K": [2.0, 2.0, 2.0, 2.4], "600 K": [2.2, 2.2, 2.2, 2.3], "900 K": [2.2, 2.2, 2.2, 2.3]}, "highest_power_factor_over_relaxation_time_1e10_W_per_m_K2_s": {"300 K": 20, "600 K": 61, "900 K": 100}, "doping_at_that_power_factor_per_cm3": {"300 K": 4e+20, "600 K": 9e+20, "900 K": 1e+21}, "seebeck_coefficient_at_that_power_factor_microvolt_per_K": {"300 K": -109, "600 K": -128, "900 K": -162}, "gap_of_these_bands_eV": 3.39}, "ground_state": {"method": "r²SCAN", "program": "dft", "energy_above_hull_meV_per_atom": 66, "magnetic_order": "none"}, "notes_on_the_results": {"notes": ["The bands are r²SCAN's, corrected by a fit to HSE06's own levels at 58 k-points. Near the edges the fit misses a point that is left out of it by about 1 meV, on average.", "The bands have a gap of 3.39 eV, against a gap of 2.31 eV in r²SCAN with spin–orbit coupling.", "Within 0.3 eV of their bottom, the conduction bands have minima at Γ (one valley, shared by 2 bands) and at Γ (one valley, 0.03 eV higher).", "The highest power factor is sought among the dopings of 10¹⁷ to 10²¹ per cm³ that give the coefficient the carriers' own sign, and leave the Fermi level within 0.5 eV of the gap. At 900 K it is still rising at one of those limits.", "The remaining notes are on the crystal's structure and ground state.", "The crystal lies 66 meV per atom above another structure of this formula, a measured one (COD 1567488) in space group Pnma."], "on_the_method": {"known_error": "In our only tests with gaps over 1 eV in r²SCAN, on three oxides and TiCoSb, whose gaps reach 2.2 eV, it fell short of all 14 measured coefficients, typically by a third."}}, "run_times": {"this_property": ["r²SCAN+SOC single point with band energies, 4 runs (5 atoms, 256 k-points): from 7 s (bands at 10 k-points) to 9 s (bands at 40 k-points) on 4 vCPUs (AMD EPYC), summing to 32 s.", "r²SCAN+SOC single point with band energies (5 atoms, 256 k-points, bands at 124 k-points): 12 s on 16 vCPUs (Intel Xeon).", "Gaussian-process model of a hybrid's correction to the bands, 3 runs: 2 s each on 4 vCPUs (AMD EPYC), summing to 6 s.", "HSE06+SOC single point with band energies, 2 runs (5 atoms, 5×5×5 k-mesh, light settings): 30 s (bands at 20 k-points) and 46 s (bands at 28 k-points) on 16 vCPUs.", "BoltzTraP2, band interpolation and Boltzmann transport (5 atoms, 6 bands, 165 irreducible k-points): 8 s on 4 vCPUs (AMD EPYC).", "BoltzTraP2, band interpolation and search for valleys (5 atoms, 6 bands, 165 irreducible k-points): 5 s on 4 vCPUs (AMD EPYC).", "Together these used 27 vCPU-minutes."]}}